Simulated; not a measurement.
{"formula": "YPtSb", "space_group": "F-43m", "property": "vacancy", "of": {"defect": "Pt vacancy", "charge": 0}, "method": {"name": "r²SCAN supercell, relaxed in a fixed cell", "program": "dft", "known_error": "In 25 pure metals the vacancy's energy was 0.3 eV from the measured one on average and up to 1.1 eV off, and five vacancies other than O's in compounds with a gap were 0.2 to 1.1 eV too low; no alloy or metallic compound was checked, and of magnetic compounds only two oxides, whose O vacancies were 0.3 and 0.9 eV too high."}, "notes": ["It is in a supercell of 60 atoms that repeats every 12.3 Å.", "In the compound the chemical potential of Pt is at most its element's, and wherever it is lower, the vacancy costs less by as much.", "Only the neutral defect was calculated, though in a crystal with a gap a charged one may cost less.", "The values leave out spin–orbit coupling.", "The remaining notes are on the crystal's structure and ground state.", "The ground state's two gaps alone don't show whether spin–orbit coupling has inverted the bands.", "With spin–orbit coupling a gap in r²SCAN is usually too narrow, unless the bands are inverted, so it needn't be nearer the real one than the gap without."], "caution": "The crystal's structure or ground state is in some doubt; see the notes after the results.", "values": {"formation_energy_with_its_atom_put_in_its_element_eV": 1.64, "the_same_with_no_atom_moved_eV": 1.99, "element_as": "fcc Pt (space group Fm-3m)", "change_of_net_moment_muB": 0.0}, "structure": {"cell": {"a": 6.585}, "sites": [["Y", "4a", 0, 0, 0], ["Pt", "4c", 0.25, 0.25, 0.25], ["Sb", "4b", 0.5, 0.5, 0.5]], "relaxed_in": "r²SCAN", "starting_structure": "a measured one from the Crystallography Open Database"}, "ground_state": {"method": "r²SCAN", "program": "dft", "energy_above_hull_meV_per_atom": 0, "magnetic_order": "none"}, "notes_on_the_results": {"notes": ["Relaxing moves the nearest atoms: 4 Y by 0.17 Å inwards; 4 Sb by 0.04 Å outwards.", "The crystal's gap in r²SCAN is 0.46 eV, and the vacancy leaves no level deep in it, and no free electrons or holes.", "A learned potential (PET-OMat) gave DFT its first guess, and found no other low minimum by pushing the atoms around this vacancy. Three further starting structures for DFT had a new bond or two between the vacancy's anions, or one anion moved into the empty site. Those gave no clearly lower form.", "The remaining notes are on the crystal's structure and ground state.", "Without spin–orbit coupling, a narrow gap in r²SCAN of a compound of Sb, Te, Hg or Tl can be too wide as well as too narrow."]}, "run_times": {"this_property": ["The learned potential PET-OMat, relaxations of a supercell with a vacancy (59 atoms, 1 defect position): 27 s on 16 vCPUs (AMD EPYC).", "r²SCAN relaxation in a fixed cell, 5 runs (2×2×2 k-mesh): from 15 s (60 atoms, 4 steps) to 81 s (59 atoms, 8 steps) on 16 vCPUs (AMD EPYC), summing to 3.9 min.", "r²SCAN single point, 10 runs (59 atoms): from 15 s (2×2×2 k-mesh) to 71 s (2×2×2 k-mesh, spin-polarised) on 16 vCPUs (AMD EPYC), summing to 7.0 min.", "r²SCAN single point, 2 runs (3 atoms): 6 s (160 k-points) and 7 s (540 k-points) on 4 vCPUs (AMD EPYC).", "Together these used 3.1 vCPU-hours.", "Its runs, timed or not, include those on the perfect crystal, but not any shared ones behind its element's energy."]}}